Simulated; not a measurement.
{"formula": "MoS2", "space_group": "R3m", "property": "effective masses", "method": {"name": "r²SCAN+rVV10 without spin–orbit coupling or phonons, as the bare bands' conductivity masses, averaged over each edge's carriers at 300 K", "program": "The DFT code and BoltzTraP2 26.3.1", "known_error": "In our tests against HSE06 with spin–orbit coupling, r²SCAN's mean masses were 8% off for the electrons of 12 semiconductors and 13% off for the holes of nine, which were mostly too light."}, "notes": ["A carrier's mass is the harmonic mean over directions.", "The distance to the next band is the least at one k-point, among the states within 0.1 eV of the edge.", "Coordinates of k are in the reciprocal axes of the conventional cell."], "caution": "Some of these results are doubtful; see the notes after them.", "structure": {"cell": {"a": 3.175, "c": 18.585}, "sites": [["Mo", "3a", 0, 0, 0], ["S", "3a", 0, 0, 0.2497], ["S", "3a", 0, 0, 0.417]], "relaxed_in": "r²SCAN+rVV10", "starting_structure": "a measured one from the Crystallography Open Database"}, "values": {"electron_mass_mₑ": 0.72, "electron_masses_by_direction_mₑ": {"in the ab plane": 0.56, "along c": 1.6}, "electron_density_of_states_mass_mₑ": 4.5, "effective_density_of_conduction_states_at_300_K_per_cm3": 2.4e+20, "conduction_bottom_at": "near k = (0.18, 0.18, 0)", "distance_to_the_next_conduction_band_eV": 0.71, "hole_mass_mₑ": 0.75, "hole_masses_by_direction_mₑ": {"in the ab plane": 0.7, "along c": 0.87}, "hole_density_of_states_mass_mₑ": 0.75, "effective_density_of_valence_states_at_300_K_per_cm3": 1.6e+19, "valence_top_at": "zone-boundary point k = (0, 0, 1.5)", "distance_to_the_next_valence_band_eV": 2.19}, "measured": ["Measured on MoS2 (P63/mmc): electron mass 0.85 m_e (approximate, electron-doped surface layer, density of order 1e13 cm-2, ARPES).", "Measured on MoS2 (2H, P63/mmc): hole mass 0.8 m_e (in the basal plane, 20 K, ARPES)."], "ground_state": {"method": "r²SCAN+rVV10", "program": "dft", "energy_above_hull_meV_per_atom": 0, "magnetic_order": "none"}, "notes_on_the_results": {"notes": ["HSE06 puts the conduction bottom near k = (0.33, 0.33, 0), so the electrons' masses may differ from these.", "The remaining notes are on the crystal's structure and ground state.", "At its size, the gap in r²SCAN+rVV10 is typically 20 to 40% too narrow, by our tests, and can be under half the real one."]}, "run_times": {"this_property": ["r²SCAN+rVV10 single point with band energies, 6 runs (3 atoms, 196 k-points): from 7 s (bands at 248 k-points) to 12 s (bands at 320 k-points) on 4 vCPUs, summing to 56 s.", "BoltzTraP2, band interpolation and Boltzmann transport (3 atoms, 2 bands, 624 irreducible k-points): 12 s on 4 vCPUs (Intel Xeon).", "Together these used 4.5 vCPU-minutes."]}}